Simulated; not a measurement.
{"formula": "LaAu4Ga", "space_group": "Cmcm", "property": "Mössbauer parameters", "of": {"nucleus": "197Au"}, "method": {"name": "r²SCAN", "program": "dft", "known_error": "Those of linear gold(I) were 11 to 38% too small, and those of square-planar gold(III) up to 1.9 mm/s off, most of all where the measured one is near zero."}, "notes": ["Spin–orbit coupling is left out, which can move the gradients at and beside Au. In our tests it moved some heavy elements' by next to nothing, and Bi's in Bi₂Se₃ by over half.", "Where the asymmetry is near 1, the signs and Vzz's axis say little.", "The line was fitted to shifts from −1.47 to +2.45 mm/s, so one outside that range may be further off."], "caution": "Some of these results are doubtful; see the notes after them.", "structure": {"cell": {"a": 4.345, "b": 16.395, "c": 6.918}, "sites": [["La", "4c", 0, 0.3841, 0.25], ["Au", "4a", 0, 0, 0], ["Au", "4c", 0, 0.5714, 0.25], ["Au", "8f", 0, 0.1726, 0.0507], ["Ga", "4c", 0, 0.7349, 0.25]], "relaxed_in": "r²SCAN", "starting_structure": "a calculated one from the Alexandria database"}, "values": {"sites": {"Au1": {"isomer_shift_mm_per_s": null, "quadrupole_splitting_mm_per_s": 1.99, "Vzz_1e21_V_per_m2": 16.8, "asymmetry": 0.86, "Vzz_axis": "at 70° to its shortest bond (to Au)"}, "Au2": {"isomer_shift_mm_per_s": null, "quadrupole_splitting_mm_per_s": -0.66, "Vzz_1e21_V_per_m2": -6.2, "asymmetry": 0.11, "Vzz_axis": "along a"}, "Au3": {"isomer_shift_mm_per_s": null, "quadrupole_splitting_mm_per_s": -2.2, "Vzz_1e21_V_per_m2": -19.5, "asymmetry": 0.62, "Vzz_axis": "towards a neighbouring Au"}}}, "ground_state": {"method": "r²SCAN", "program": "dft", "energy_above_hull_meV_per_atom": 80, "magnetic_order": "none"}, "notes_on_the_results": {"notes": ["The parameters are for atoms at rest. Velocities are for the γ ray of 77.3 keV. The splitting has the sign of eQVzz, for the ground level's tabulated quadrupole moment Q of +547 mb (Stone, IAEA, INDC(NDS)-0833, 2021). A site's number counts its element's sites in the structure's order.", "At Au1 the isomer shift comes out as +2.90 mm/s.", "At Au2 the isomer shift comes out as +2.24 mm/s.", "At Au2, a coarser mesh of k-points changes the quadrupole splitting by 0.06 mm/s.", "At Au3 the isomer shift comes out as +3.70 mm/s.", "By Löwdin's projections in the DFT code, Au1's d orbitals hold 9.71 electrons, and dxy + dx²−y² − (dxz + dyz)/2 − dz² is 0.00, with z along the axis of Vzz; Au2's d orbitals hold 9.70 electrons, and dxy + dx²−y² − (dxz + dyz)/2 − dz² is −0.04, with z along the axis of Vzz; Au3's d orbitals hold 9.62 electrons, and dxy + dx²−y² − (dxz + dyz)/2 − dz² is +0.04, with z along the axis of Vzz. These counts move charge from anions to cations, so they compare only between sites with like neighbours, and to about 0.03 electron. A positive imbalance makes Vzz more positive, but uneven p orbitals, which aren't counted, often outweigh it.", "The isomer shift is against a source in Pt, from the density at the nucleus by a straight line that is fitted to the measured shifts of 12 sites. It misses those by nearly a fifth of their range, so the shift isn't given as a value."]}, "run_times": {"this_property": ["r²SCAN single point with electric field gradients (12 atoms, 756 k-points): 2.4 min on 4 vCPUs (Intel Xeon).", "r²SCAN single point with electric field gradients on a coarser k-mesh as a check (12 atoms, 360 k-points): 38 s on 4 vCPUs (Intel Xeon).", "r²SCAN single point (12 atoms, 360 k-points): 35 s on 16 vCPUs (Intel Xeon).", "Together these used 22 vCPU-minutes."]}}